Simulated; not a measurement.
{"formula": "BaCu2P4", "space_group": "Fddd", "property": "Bader charges", "method": {"name": "r²SCAN, with Bader's analysis of the density", "program": "our DFT code", "known_error": "In our tests on over 100 crystals, our DFT code's and VASP's mean charges of an element differed by 0.01 e in the median, and by about 0.3 e at most, in perchlorates, where our DFT code's match a calculation with all the electrons."}, "notes": ["A Bader charge is not an oxidation state: in a salt it's usually smaller, and in an alloy it also counts how the atoms share the space.", "Our own script averages the atoms' charges, and gives any maximum of the density on a bond between two like atoms of a non-metal or metalloid to those atoms.", "Electrons between the atoms, as in an electride, count as an atom's unless the density has a maximum there."], "values": {"mean_charges_e": {"Ba": 1.39, "Cu": 0.23, "P": -0.46}, "mean_basin_volumes_Å3": {"Ba": 24.8, "Cu": 13.9, "P": 19.7}}, "structure": {"origin_choice": 2, "cell": {"a": 5.436, "b": 10.205, "c": 18.949}, "sites": [["Ba", "8a", 0.125, 0.125, 0.125], ["Cu", "16g", 0.125, 0.125, 0.5033], ["P", "32h", 0.0578, 0.3154, 0.5707]], "relaxed_in": "r²SCAN", "starting_structure": "a calculated one from the Materials Project"}, "ground_state": {"method": "r²SCAN", "program": "our DFT code", "energy_above_hull_meV_per_atom": 0, "magnetic_order": "none"}, "run_times": {"this_property": ["Our DFT code, r²SCAN single point with Bader charges (14 atoms, 324 k-points): 15 s on 16 vCPUs (Intel Xeon)."]}}